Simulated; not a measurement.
{"material": "amorphous SiO₂/largely crystalline HfO₂ with an oxide layer of 50% Nb and 50% Ta", "family": "dipole layers between amorphous silica and largely crystalline hafnia", "design": {"dopant": "Nb", "codopant": "Ta", "share": 50}, "added_cations_1e14_per_cm2": {"Nb": 3.63, "Ta": 3.63}, "method": "Learned potentials made this structure. NEP89 quenched the two films, and PET-MAD relaxed them, and then, with every mass set to 25 u, melted the middle of the stack at 5000 K, held it at 3200 K for 4.5 ps, cooled it to 1400 K in 9 ps and then to 100 K, and relaxed it. r²SCAN at 500 eV (PAW, Γ point, dipole correction) then relaxed it for up to 12 steps, towards 0.12 eV/Å. Atoms tagged 0 stayed where the potentials put them, and those tagged 2 moved as one body. The undoped stacks' and crystalline oxides' values were calculated beforehand in the DFT code, with the same PAW files. A threshold shift is the vacuum step of a blank, which is the same stack with a layer of HfO₂, less this stack's.", "check_against_measurements": "This method missed its check: for six elements, differences between mean shifts were 0.32 V off, where 0.25 was allowed and predicting no change gives 0.44. That supports a large change's direction, and not its size. The other quantities are unchecked. No measured shift was compared for Nb.", "limits": "There is no silicon channel, gate metal or fixed charge, and the layer was put at the interface by hand. The potentials have no explicit long-range electrostatics. PET-MAD's energies favour large dipoles more than r²SCAN's do, so it probably exaggerates differences between layers. The slab's free faces can set its gap. The melt's height is fixed by an assumed volume for each oxide, which the added thickness mostly repeats.", "note": "This is one small glass. Its step scatters from glass to glass by 0.6 to 1.2 V, depending on the layer, so only the mean of many is a prediction. A state's shares are as the DFT code divides it among the atoms, and another division would give other shares.", "zero_of_the_shifts": "The blank only adds HfO₂ to HfO₂, which should shift nothing, yet its vacuum step lies 0.26 ± 0.05 V from that of the stack with no layer, for an unknown cause. So the zero of these shifts is unsure by about that much, and those from the blank were mostly more negative than the measured ones. This layer's mean shift is negative from the blank and positive from the stack with no layer, so the calculation doesn't show which way it moves a threshold.", "threshold_shift_of_all_cells_V": {"mean": -0.201, "standard_error": 0.067, "cells": 128, "mean_from_the_stack_with_no_layer": 0.063}, "r2SCAN": {"vacuum_step_hafnia_less_silica_eV": -2.095, "slab_gap_eV": 3.497, "highest_filled_state_shares": {"O": 0.96, "Si": 0.0, "Hf": 0.02, "Ta": 0.02, "Nb": 0.01}, "lowest_empty_state_shares": {"O": 0.33, "Si": 0.0, "Hf": 0.01, "Ta": 0.08, "Nb": 0.58}, "threshold_shift_V": 0.477, "largest_force_left_eV_per_angstrom": 0.068, "dopants": {"Nb": {"effective_coordination_number": 4.59, "oxygen_bond_angstrom": 1.923, "share_of_its_oxygens_on_Si": 0.22, "share_of_its_oxygens_on_Hf": 0.28}, "Ta": {"effective_coordination_number": 4.94, "oxygen_bond_angstrom": 1.931, "share_of_its_oxygens_on_Si": 0.18, "share_of_its_oxygens_on_Hf": 0.55}}, "Si_O_Si_bridges": 45, "oxygens_on_one_Si": 6, "O_O_bonds": 0}, "structure_from_the_learned_potentials": {"cell_angstrom": [10.5, 10.5, 30.0], "elements": "O O O O Si O Si O O O O O Si O O Si Si Si O Si Si O O O Si O Si O O Si O O O Si O O O O O Si Si O O Si O O O O O Si Si O O O O O O Si Si O Si O O O Si Si O O Si O O Si O O Hf Hf O O O O O O O O O Hf Hf O Hf O Hf Hf Hf Hf O O Hf O Hf O O O O O O O O Hf Hf O Hf Hf Hf O O O Hf O O O O O O Hf O Hf O O O O O O Hf Hf O O O Hf O O O O Hf Hf O Ta Ta O Ta O O O O Nb O Nb O Nb O O O O O O O O Nb O O O Ta O", "tags": "1011000011011110101110010000111011011111000100010111010000001110010100101121121211222112121112222122121112122222112222212112111112122121111222121111111111111111111111111111", "positions_angstrom": [[4.48, 7.91, 10.256], [8.443, 6.073, 7.932], [7.426, 10.105, 15.907], [4.131, 5.439, 10.952], [9.724, 2.888, 8.414], [2.887, 0.908, 8.118], [4.263, 3.494, 7.086], [10.034, 6.24, 5.922], [1.075, 9.335, 10.03], [1.602, 0.249, 12.226], [4.219, 4.968, 6.419], [9.99, 6.556, 10.35], [3.414, 1.832, 9.403], [10.261, 3.667, 19.026], [0.946, 5.743, 12.65], [7.697, 0.242, 5.944], [1.092, 1.642, 11.604], [8.454, 5.959, 6.299], [7.181, 1.227, 11.412], [1.165, 6.102, 14.228], [4.786, 5.561, 12.47], [3.634, 6.554, 8.281], [2.22, 6.694, 6.117], [10.022, 1.313, 11.364], [1.938, 1.7, 7.032], [7.77, 4.581, 5.709], [6.352, 8.117, 6.203], [4.83, 7.526, 6.059], [7.827, 5.349, 10.471], [5.929, 0.342, 10.862], [6.164, 4.721, 12.408], [3.028, 2.708, 6.33], [8.919, 8.865, 9.184], [9.038, 5.612, 9.409], [8.655, 2.882, 7.226], [8.767, 2.159, 9.504], [2.702, 4.112, 19.624], [5.03, 7.178, 12.714], [2.122, 2.061, 10.401], [8.58, 2.013, 11.102], [7.491, 9.409, 8.586], [9.236, 10.458, 5.5], [0.541, 7.594, 8.017], [1.546, 9.277, 11.611], [6.641, 9.567, 5.471], [3.904, 3.24, 8.678], [10.012, 4.357, 9.048], [6.547, 9.87, 9.765], [6.643, 8.289, 7.786], [3.572, 6.598, 9.914], [7.737, 4.83, 12.047], [2.018, 6.702, 10.393], [7.672, 0.173, 7.578], [9.989, 0.186, 19.045], [0.144, 10.117, 7.785], [0.609, 8.67, 5.616], [5.844, 3.1, 6.915], [0.024, 8.908, 8.865], [0.727, 7.261, 6.417], [7.322, 1.73, 5.391], [0.727, 6.729, 11.373], [2.224, 7.222, 14.722], [3.943, 4.96, 13.756], [1.306, 0.767, 5.86], [0.179, 10.134, 6.154], [4.522, 8.432, 11.804], [0.671, 2.4, 7.833], [8.397, 5.674, 13.276], [3.73, 6.478, 6.683], [7.495, 7.1, 5.657], [4.671, 1.194, 10.233], [7.357, 3.101, 6.298], [7.172, 4.958, 15.905], [3.596, 5.352, 16.99], [7.453, 7.173, 24.181], [9.018, 2.042, 19.166], [7.523, 1.862, 20.482], [8.601, 1.923, 24.608], [2.293, 1.877, 20.669], [8.927, 3.675, 22.796], [5.122, 8.746, 17.401], [5.111, 6.895, 18.937], [3.35, 5.42, 24.606], [0.953, 3.67, 22.603], [0.914, 8.923, 24.561], [1.111, 0.24, 20.313], [3.716, 2.063, 19.194], [8.602, 8.921, 24.609], [6.458, 3.704, 20.441], [6.202, 3.675, 22.596], [3.813, 8.598, 18.952], [2.558, 1.009, 16.482], [1.08, 7.369, 20.501], [7.453, 3.673, 24.182], [3.356, 8.927, 24.605], [6.16, 8.925, 24.55], [4.792, 8.925, 23.075], [6.05, 1.8, 17.649], [10.044, 8.924, 23.086], [3.356, 1.924, 24.604], [7.328, 10.211, 18.703], [3.672, 3.673, 22.788], [9.579, 3.828, 14.96], [2.971, 8.718, 12.093], [10.286, 8.991, 20.97], [3.677, 7.174, 22.796], [3.244, 2.748, 17.301], [4.792, 1.925, 23.075], [7.456, 0.172, 24.182], [0.912, 1.925, 24.563], [10.044, 1.924, 23.088], [2.206, 3.672, 24.185], [6.247, 0.109, 20.443], [9.363, 5.67, 17.059], [8.925, 7.176, 22.79], [6.156, 5.424, 24.553], [2.206, 7.173, 24.186], [6.203, 7.172, 22.594], [0.955, 7.176, 22.602], [5.084, 5.382, 20.942], [3.676, 0.176, 22.788], [0.09, 5.471, 20.862], [1.471, 4.656, 14.948], [2.211, 0.173, 24.187], [5.02, 8.787, 20.804], [6.448, 7.082, 20.501], [1.993, 9.976, 15.144], [10.271, 1.929, 20.935], [5.053, 1.972, 20.888], [0.908, 5.428, 24.554], [9.784, 1.276, 14.141], [8.598, 5.426, 24.605], [4.79, 5.423, 23.077], [1.042, 3.58, 20.557], [6.16, 1.926, 24.549], [4.443, 0.437, 16.097], [5.12, 3.812, 18.912], [9.08, 5.523, 19.024], [7.687, 5.348, 20.653], [8.929, 0.173, 22.796], [0.954, 0.172, 22.606], [6.204, 0.173, 22.596], [8.859, 8.916, 19.374], [10.04, 5.427, 23.081], [7.792, 7.207, 18.941], [1.267, 8.502, 15.861], [3.967, 5.356, 18.837], [8.477, 3.377, 11.964], [5.929, 10.365, 17.068], [2.224, 0.667, 18.48], [1.099, 2.787, 12.739], [0.575, 1.658, 16.166], [10.068, 9.492, 16.151], [8.822, 5.47, 15.254], [2.268, 9.094, 20.315], [6.986, 3.04, 16.586], [7.559, 8.928, 20.878], [3.587, 4.063, 15.486], [8.731, 1.832, 17.189], [4.686, 0.137, 19.052], [10.272, 7.337, 19.026], [7.475, 2.074, 15.177], [7.749, 3.778, 18.611], [10.354, 6.859, 14.926], [2.61, 2.456, 14.885], [2.712, 6.731, 19.515], [9.093, 0.621, 15.735], [2.226, 8.49, 17.431], [5.232, 3.42, 15.671], [0.5, 8.161, 12.15], [0.629, 2.748, 14.574], [5.362, 9.808, 11.992]]}, "structure_after_r2SCAN": {"cell_angstrom": [10.5, 10.5, 30.0], "elements": "O O O O Si O Si O O O O O Si O O Si Si Si O Si Si O O O Si O Si O O Si O O O Si O O O O O Si Si O O Si O O O O O Si Si O O O O O O Si Si O Si O O O Si Si O O Si O O Si O O Hf Hf O O O O O O O O O Hf Hf O Hf O Hf Hf Hf Hf O O Hf O Hf O O O O O O O O Hf Hf O Hf Hf Hf O O O Hf O O O O O O Hf O Hf O O O O O O Hf Hf O O O Hf O O O O Hf Hf O Ta Ta O Ta O O O O Nb O Nb O Nb O O O O O O O O Nb O O O Ta O", "tags": "1011000011011110101110010000111011011111000100010111010000001110010100101121121211222112121112222122121112122222112222212112111112122121111222121111111111111111111111111111", "positions_angstrom": [[4.459, 7.953, 10.234], [8.443, 6.073, 7.932], [7.482, 9.964, 15.526], [4.157, 5.444, 10.855], [9.724, 2.888, 8.414], [2.887, 0.908, 8.118], [4.263, 3.494, 7.086], [10.034, 6.24, 5.922], [1.062, 9.321, 10.043], [1.574, 0.232, 12.206], [4.219, 4.968, 6.419], [9.976, 6.56, 10.329], [3.428, 1.821, 9.386], [10.444, 3.604, 18.64], [0.989, 5.644, 12.528], [7.697, 0.242, 5.944], [1.054, 1.58, 11.502], [8.454, 5.959, 6.299], [7.165, 1.23, 11.405], [1.259, 5.988, 14.091], [4.812, 5.542, 12.359], [3.634, 6.554, 8.281], [2.22, 6.694, 6.117], [9.995, 1.216, 11.253], [1.938, 1.7, 7.032], [7.77, 4.581, 5.709], [6.352, 8.117, 6.203], [4.83, 7.526, 6.059], [7.801, 5.32, 10.388], [5.924, 0.334, 10.862], [6.174, 4.676, 12.319], [3.028, 2.708, 6.33], [8.918, 8.861, 9.18], [9.041, 5.61, 9.381], [8.655, 2.882, 7.226], [8.733, 2.172, 9.477], [2.89, 4.035, 19.28], [5.071, 7.147, 12.645], [2.121, 2.013, 10.355], [8.57, 1.98, 11.064], [7.491, 9.409, 8.586], [9.236, 10.458, 5.5], [0.541, 7.594, 8.017], [1.552, 9.247, 11.616], [6.641, 9.567, 5.471], [3.904, 3.24, 8.678], [10.012, 4.357, 9.048], [6.558, 9.867, 9.772], [6.643, 8.289, 7.786], [3.574, 6.631, 9.885], [7.738, 4.792, 11.939], [2.023, 6.736, 10.354], [7.672, 0.173, 7.578], [10.132, 0.141, 18.664], [0.144, 10.117, 7.785], [0.609, 8.67, 5.616], [5.844, 3.1, 6.915], [0.024, 8.908, 8.865], [0.727, 7.261, 6.417], [7.322, 1.73, 5.391], [0.733, 6.702, 11.323], [2.332, 7.093, 14.569], [3.92, 4.912, 13.576], [1.306, 0.767, 5.86], [0.179, 10.134, 6.154], [4.532, 8.43, 11.791], [0.671, 2.4, 7.833], [8.42, 5.702, 13.1], [3.73, 6.478, 6.683], [7.495, 7.1, 5.657], [4.671, 1.178, 10.222], [7.357, 3.101, 6.298], [7.231, 4.878, 15.697], [3.721, 5.266, 16.712], [7.615, 7.116, 23.787], [9.19, 2.0, 18.81], [7.684, 1.767, 20.103], [8.763, 1.866, 24.215], [2.445, 1.808, 20.274], [9.089, 3.618, 22.402], [5.135, 8.695, 16.969], [5.278, 6.882, 18.556], [3.513, 5.363, 24.213], [1.116, 3.614, 22.209], [1.076, 8.866, 24.168], [1.262, 0.175, 19.922], [3.874, 1.991, 18.808], [8.764, 8.864, 24.215], [6.615, 3.621, 20.052], [6.364, 3.618, 22.203], [3.938, 8.55, 18.603], [2.646, 0.89, 16.098], [1.229, 7.326, 20.119], [7.616, 3.616, 23.789], [3.519, 8.87, 24.212], [6.323, 8.868, 24.156], [4.955, 8.868, 22.682], [6.105, 1.709, 17.318], [10.207, 8.867, 22.693], [3.518, 1.867, 24.211], [7.431, 10.092, 18.287], [3.835, 3.616, 22.394], [9.595, 3.784, 14.743], [2.986, 8.718, 12.107], [10.428, 8.94, 20.574], [3.839, 7.117, 22.402], [3.316, 2.659, 16.952], [4.954, 1.868, 22.682], [7.618, 0.115, 23.788], [1.074, 1.868, 24.17], [10.206, 1.868, 22.694], [2.368, 3.615, 23.792], [6.413, 0.04, 20.044], [9.476, 5.598, 16.794], [9.088, 7.12, 22.397], [6.318, 5.367, 24.159], [2.368, 7.116, 23.793], [6.365, 7.115, 22.201], [1.117, 7.119, 22.208], [5.221, 5.322, 20.536], [3.838, 0.119, 22.395], [0.235, 5.412, 20.48], [1.523, 4.552, 14.839], [2.373, 0.116, 23.794], [5.18, 8.731, 20.442], [6.61, 7.048, 20.114], [1.99, 9.834, 14.884], [10.435, 1.88, 20.554], [5.21, 1.922, 20.491], [1.071, 5.371, 24.16], [9.838, 1.169, 13.922], [8.761, 5.369, 24.212], [4.952, 5.366, 22.684], [1.217, 3.521, 20.171], [6.322, 1.869, 24.156], [4.539, 0.399, 15.665], [5.289, 3.749, 18.519], [9.241, 5.458, 18.737], [7.819, 5.295, 20.314], [9.091, 0.116, 22.403], [1.117, 0.116, 22.213], [6.366, 0.116, 22.202], [9.015, 8.859, 18.954], [10.202, 5.37, 22.688], [7.953, 7.135, 18.581], [1.306, 8.362, 15.657], [4.153, 5.315, 18.546], [8.505, 3.356, 11.911], [5.988, 10.292, 16.668], [2.4, 0.544, 18.115], [1.003, 2.798, 12.557], [0.642, 1.542, 15.934], [10.088, 9.352, 15.988], [8.853, 5.445, 15.028], [2.418, 9.037, 19.989], [7.078, 2.939, 16.252], [7.728, 8.883, 20.481], [3.655, 3.942, 15.264], [8.778, 1.731, 16.864], [4.835, 0.049, 18.688], [10.434, 7.284, 18.64], [7.502, 1.962, 14.845], [7.907, 3.693, 18.312], [10.454, 6.782, 14.756], [2.646, 2.352, 14.566], [2.884, 6.667, 19.222], [9.152, 0.465, 15.469], [2.29, 8.384, 17.204], [5.319, 3.336, 15.339], [0.528, 8.11, 12.157], [0.655, 2.702, 14.4], [5.374, 9.799, 11.995]]}, "run_times": ["melt and quench of 2 cells with the learned potential PET-MAD, 64 runs (172 atoms): 2,566 to 5,999 s each on 4 vCPUs (AMD EPYC, Intel Xeon).", "r²SCAN relaxation, 128 runs (172 atoms): 135 to 1,030 s each on 16 vCPUs (AMD EPYC, Intel Xeon).", "HSE06 single point, 4 runs (172 atoms): 442 to 1,088 s each on 16 vCPUs (AMD EPYC, Intel Xeon)."]}